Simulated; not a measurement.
{"formula": "BiSc4Te3", "space_group": "I4/mmm", "property": "plasma frequency and Fermi velocity", "method": {"name": "r²SCAN+rVV10", "program": "The DFT code and BoltzTraP2 26.3.1", "known_error": "In our tests on 28 metals, its plasma frequencies missed the measured ones by 13% in the median and were mostly too high, most of all in the magnets Fe and FeSn, at 1.7 and 2.6 times the measured."}, "notes": ["BoltzTraP2 interpolated the bands from 1590 irreducible k-points. The sums over the Fermi surface are at 300 K, without spin–orbit coupling. The plasma frequency is Drude's, unscreened. All electrons are taken to have one mean free path λ, which isn't calculated. Correlations that make electrons heavier are left out."], "structure": {"cell": {"a": 5.891, "c": 11.777}, "sites": [["Bi", "2a", 0, 0, 0], ["Sc", "4c", 0, 0.5, 0], ["Sc", "4e", 0, 0, 0.2509], ["Te", "2b", 0, 0, 0.5], ["Te", "4d", 0, 0.5, 0.25]], "relaxed_in": "r²SCAN+rVV10", "starting_structure": "a calculated one from the Alexandria database"}, "values": {"plasma_frequency_eV": 4.12, "rms_fermi_velocity_1e5_m_per_s": 5.17, "resistivity_times_mean_free_path_1e-16_ohm_m2": 15.7, "lowest_plasma_frequency_eV": 3.3, "highest_plasma_frequency_eV": 4.48, "resistivity_times_mean_free_path_along_best_axis_1e-16_ohm_m2": 13.7, "resistivity_times_mean_free_path_along_worst_axis_1e-16_ohm_m2": 22.3}, "ground_state": {"method": "r²SCAN+rVV10", "program": "dft", "energy_above_hull_meV_per_atom": 56, "magnetic_order": "none"}, "notes_on_the_results": {"notes": ["The plasma frequency is 4.48 eV in the ab plane and 3.30 along c, with a root mean square of 4.12. On their own k-mesh, these sums have 0.62 states per eV and atom at the Fermi level.", "The resistivity times λ is 13.7 × 10⁻¹⁶ Ω m² in the ab plane and 22.3 along c, with a harmonic mean of 15.7."]}, "run_times": {"this_property": ["r²SCAN+rVV10 single point with band energies (8 atoms, 245 k-points, bands at 46 k-points): 17 s on 4 vCPUs (AMD EPYC).", "r²SCAN+rVV10 single point with band energies, 8 runs (8 atoms, 245 k-points): from 12 s (bands at 105 k-points) to 34 s (bands at 1,590 k-points) on 16 vCPUs (AMD EPYC), summing to 2.3 min.", "BoltzTraP2, band interpolation and Boltzmann transport, 5 runs (8 atoms): from 4 s (6 bands, 46 irreducible k-points) to 18 s (7 bands, 1,590 irreducible k-points) on 4 vCPUs (Intel Xeon), summing to 40 s.", "Together these used 40 vCPU-minutes."]}}